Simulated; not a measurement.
{"material": "amorphous Si₆₄La₂₈Al₈ oxynitride with 31% N", "family": "silicate glasses and oxynitrides", "design": {"base": "Si", "second": "Al", "second_percent": 8, "third": "La", "third_percent": 28, "fourth": null, "fourth_percent": 0, "nitrogen": 31}, "nominal_atomic_percent": {"Al": 3.11, "La": 10.87, "N": 18.96, "O": 42.21, "Si": 24.85}, "method": "The learned potential PET-MAD-S 1.6 cooled 6 melts of about 101 atoms (starting temperature 3900 to 4200 K) at 87 to 92 K/ps, with its pressure corrected to DFT's, to 45% of their starting temperature, and then to 300 K in a few ps. r²SCAN+rVV10 then relaxed each glass's atoms and volume at 0 K. Springs kept the hot anions from pairing. So fast a quench leaves more disorder than a real glass has, and the composition may really crystallise or unmix. VASP then calculated the cells in r²SCAN+rVV10 at one k-point, without spin. A cell counts as relaxed if no force is over 0.15 eV/Å. A learned potential proposes how the ions follow a strain or a field, and directions in which it slides are pinned. That can leave one cell's modulus a fifth too high. The moduli are Voigt's averages, an upper bound. Neighbours are counted within 1.32 times the cation's usual distance to its three nearest anions, and their means are over the cations. The mean bond length averages each kind of bond's median. The formation energy is from the elements' crystals and molecules, whose runs had their own cutoff and k-meshes, with no correction. ε∞ and the Born charges are plain r²SCAN's. The spectrum is VASP's r²SCAN+U, with a U of 3 eV on La's 4f shell, in Dudarev's form. It is of independent electrons on a 2×2×2 mesh, with the empty bands raised by HSE06's shift from r²SCAN+U's levels. Tauc's line is fitted where α is 30,000 to 200,000 per cm, and no gap is given where it ends well below the cells' lowest transitions. The index is at 633 nm, from ε∞ in a finite field, with that spectrum's dispersion.", "check_against_measurements": {"summary": "Against measurements on dense films and bulk glasses of oxides and oxynitrides, this method's mean error, and its root-mean-square error in a change, were: density 1% low and 5% (45 cases); Young's modulus 18% low and 21% (29 cases); index 1% high and 3% (34 cases); dielectric constant κ 3% low and 37% (76 cases); Tauc gap 13% low and 23% (31 cases, and 1 with no value). Over amorphous materials of all sorts, they were 1% high and 2% for 50 bond lengths, and 1% high and 13% for 53 coordination numbers. No formation energy or thermal conductivity was compared. Those cases had no U on La, so the Tauc gap and the index with it haven't been compared with measurements.", "properties": {"density": {"bar": "met", "least_change_taken_as_resolved": "12%"}, "Young's modulus": {"bar": "missed, with an error in a change of 21% (23% among films), against a bar of 11% and 64% for predicting no change", "least_change_taken_as_resolved": "26%"}, "refractive index": {"bar": "missed, with an error in a change of 4.1% among films, against a bar of 3.5% and 19% for predicting no change", "least_change_taken_as_resolved": "7%"}, "dielectric constant κ": {"bar": "missed, with an error in a change of 37% (45% among films), against a bar of 15% and 90% for predicting no change", "least_change_taken_as_resolved": "45%"}, "Tauc gap": {"bar": "missed, with an error in a change of 23%, against a bar of 9% and 39% for predicting no change", "least_change_taken_as_resolved": "26%"}, "mean bond length": {"bar": "missed, with an error in a change of 2.7% among films, against a bar of 2% and 22% for predicting no change", "least_change_taken_as_resolved": "4%"}, "mean coordination number": {"bar": "missed, with an error in a change of 13% (15% among films), against a bar of 10% and 69% for predicting no change", "least_change_taken_as_resolved": "17%"}}}, "density_g_per_cm3": {"mean": 3.959, "standard_error": 0.062, "cells": 6}, "youngs_modulus_gpa": {"mean": 95.486, "standard_error": 2.903, "cells": 6}, "refractive_index": {"mean": 1.855, "standard_error": 0.012, "cells": 4}, "static_dielectric_constant": {"mean": 12.856, "standard_error": 0.633, "cells": 4}, "tauc_gap_ev": {"mean": 4.712, "standard_error": 0.129, "cells": 4}, "mean_coordination": {"mean": 4.872, "standard_error": 0.061, "cells": 6}, "mean_bond_length_angstrom": {"mean": 2.039, "standard_error": 0.011, "cells": 6}, "formation_energy_ev_per_atom": {"mean": -2.608, "standard_error": 0.018, "cells": 6}, "reuss_lower_bound_on_youngs_modulus_gpa": 86.067, "neighbours": {"Al": {"N": {"number": 1.263, "median_distance_angstrom": 1.874}, "O": {"number": 2.895, "median_distance_angstrom": 1.771}}, "La": {"N": {"number": 1.833, "median_distance_angstrom": 2.58}, "O": {"number": 5.242, "median_distance_angstrom": 2.545}}, "N": {"Al": {"number": 0.209, "median_distance_angstrom": 1.874}, "La": {"number": 1.052, "median_distance_angstrom": 2.58}, "Si": {"number": 2.139, "median_distance_angstrom": 1.705}}, "O": {"Al": {"number": 0.216, "median_distance_angstrom": 1.771}, "La": {"number": 1.357, "median_distance_angstrom": 2.545}, "Si": {"number": 1.384, "median_distance_angstrom": 1.643}}, "Si": {"N": {"number": 1.64, "median_distance_angstrom": 1.705}, "O": {"number": 2.353, "median_distance_angstrom": 1.643}}}, "spectrum": {"note": "Near and below the gap it includes the defect states that so fast a quench leaves.", "photon_energy_ev": [3.7, 4.2, 4.7, 5.2, 5.7, 6.2, 6.7, 7.2, 7.7], "epsilon_2": [0.0, 0.001, 0.039, 0.153, 0.429, 0.903, 1.407, 1.908, 2.422]}, "notes_on_the_results": {"remarks": ["HSE06's highest filled and lowest empty levels at Γ, which may be a defect's, lie 4.61, 4.46, 4.13, 4.71 eV apart in the cells. It puts the six levels on each side of the gap 0.97 eV further apart, on average, than r²SCAN+U does.", "Tauc's line is fitted to the cells' mean r²SCAN+U spectrum of independent electrons, raised by that much, where α is 30,000 to 200,000 cm⁻¹. α first reaches 10,000 cm⁻¹ at 5.05 eV and 100,000 cm⁻¹ at 6.05 eV.", "The cells' own indices are 1.822, 1.863, 1.855, 1.880, and those cells' mean density is 3.966 g/cm³."]}, "run_times": ["melt and quench on the learned potential PET-MAD-S 1.6 (with VASP's single points, to correct its pressure), 6 runs (98 to 103 atoms): 7,264 to 8,585 s each on 4 vCPUs (AMD EPYC).", "r²SCAN+rVV10 relaxation in VASP, 6 runs (98 to 103 atoms): 549 to 1,839 s each on 16 vCPUs (AMD EPYC).", "r²SCAN response to a field in VASP, 4 runs (98 to 103 atoms): 2,253 to 3,678 s each on 16 vCPUs (AMD EPYC).", "r²SCAN response to a field in VASP (again, by damped steps, as the Born charges had missed their sum rule), 2 runs (103 atoms): 2,544 to 3,532 s each on 16 vCPUs (AMD EPYC, Intel Xeon).", "r²SCAN+rVV10 force constants in VASP, 4 runs (98 to 103 atoms): 754 to 1,292 s each on 16 vCPUs (AMD EPYC).", "r²SCAN+rVV10 elastic constants in VASP, 6 runs (98 to 103 atoms): 1,453 to 2,082 s each on 16 vCPUs (AMD EPYC).", "HSE06 levels in VASP, 4 runs (98 to 103 atoms): 138 to 309 s each on 16 vCPUs (AMD EPYC).", "r²SCAN+U levels in VASP, 4 runs (98 to 103 atoms): 127 to 197 s each on 4 vCPUs (AMD EPYC, Intel Xeon).", "r²SCAN+U optical spectrum in VASP, 4 runs (98 to 103 atoms): 578 to 981 s each on 16 vCPUs (AMD EPYC, Intel Xeon)."]}